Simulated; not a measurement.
{"property": "core-level binding energies and their shifts (XPS)", "surface": "fluorinated α-Al₂O₃(0001), with 15.3 bridging F per nm²", "species": "NH (imidogen), after a reaction on the surface. It has become FHN (with F from the slab, bonded to the surface's Al). Within the slab 2 Al–F bonds opened.", "structure_from": "r²SCAN+rVV10 in our DFT code relaxed it, after a search with a learned potential. That search was for the whole adsorbate and met this product on the way, so other products may lie lower, and the barrier to it wasn't calculated. In that functional it lies at -0.28 eV from the clean slab and the free adsorbate.", "series": ["Core levels of the products of the adsorption of NHx on fluorinated α-Al₂O₃(0001), with 15.3 bridging F per nm², changing the number of H", "Core levels of the products of the adsorption of NH on α-Al₂O₃(0001), changing how the surface is ended"], "slab": "The slab was cut from the bulk crystal, with 4 Al–O₃–Al layers, of which the lowest is held. Each outer Al and its three O were replaced by three F. Its back has the same ending, which is held too. Here its cell has 42 F, 42 Al, 42 O, N and H in all, on 1.37 nm², which makes 0.73 of the added species per nm².", "definition": "A binding energy is the energy that takes one electron out of that atom's core shell, with the other electrons relaxed and the nuclei held, as in the main line of an X-ray photoelectron spectrum (XPS). It counts from the clean face's vacuum level, with the substrate's own lines held where they are on the clean face, as spectra are aligned in practice. A measured spectrum counts from the sample's Fermi level, and so lies several eV lower, so it's the distances between the lines here, the substrate's included, that compare with one. A shift is this line less the other, so that a positive one is a higher binding energy. Its initial-state part is the change in the depth of the shell's Kohn–Sham level without a hole, and its final-state part is the rest, which is negative where the hole is better screened. Satellites, multiplets and vibrations are left out.", "method": "Plane-wave PAW DFT in VASP 6.6.1, in r²SCAN, HSE06 and PBEsol, all on that one structure, with a cutoff of 450 eV, real-space projectors, Gaussian smearing of 0.05 eV, the Γ point, and the Coulomb kernel cut off across the vacuum. The PAW files are F, Al_GW, O, N_GW and H. Each energy is the difference of two self-consistent total energies, with and without the hole (ΔSCF). The hole is spherical and has no spin, and the rest of the core is frozen. The runs have no spin. The electron leaves the slab. Our own classical correction turns the thin slab, with a hole in every cell, into a thick solid with one hole. It treats the hole as a charge in a layered dielectric (after Komsa and Pasquarello, Phys. Rev. Lett. 110, 095505, 2013), whose permittivity is the slab's own answer to a field in r²SCAN. With a hole the bands' fillings are held, with few or no empty bands, so VASP's warnings of too few bands and of their order are expected. The energy is minimised until a step gains under 3 meV, or for at most 16 steps (twice, if those still gain over 30), in PBEsol from the ground state's orbitals, and then in each other functional from the last one's. That aims at the state which grows out of the ground state, though where the hole pulls an empty level down, electrons can drift into it. Charges are Bader's, from critic2, and count the hole's own. They're only a rough guide to a shift, since a hole makes its atom's basin swell, and the border between two atoms of one element moves easily. So a species' gain of Bader electrons overstates what the hole draws from the slab, most of all where its atom is bonded to the surface. A bond here is a distance within about 0.4 Å of the sum of two covalent radii.", "scale": "The calculation gives only differences, so each functional is made to match one measured line of each element, which no shift depends on: N 1s at 405.52 eV in NH3 gas (as given by Jana and Herbert, 2023); Al 2p3/2 at 72.7 eV from the Fermi level in aluminium (as given by Preobrajenski et al., 2021), with HSE06 made to match r²SCAN on AlCl3 gas instead; F 1s at 694.31 eV in HF gas (as given by Beach, 1985); O 1s at 539.9 eV in H2O gas (as given by Ozaki et al., 2016). ", "known_errors": "Our lab check was on OH, water and small molecules on oxides, half of them on TiO₂. r²SCAN missed 14 measured shifts between two lines of one element in one sample by 0.30 eV on average, or 11% of their mean size (HSE06 by 0.31 eV and PBEsol by 0.29 eV), and by 1.1 at most, and had the right sign in 14 of the 14 of 0.2 eV or more. It missed 4 distances between lines of unlike elements by 0.34 eV on average, or 0.16% (HSE06 by 0.26 eV and PBEsol by 0.53 eV), and by 0.5 at most. That met our own marks. It had no case like this one, with such a species on this sort of substrate, so these values' errors may be larger. The scale of Al is set in a metallic crystal, and carries over to other materials less well. On such scales r²SCAN's binding energies of gases were off from measurements by -0.1 to +0.1 eV for Sn, -1.2 to -0.3 eV for Ti, -1.1 to -0.3 eV for Cr, +0.3 to +0.4 eV for Fe and +0.2 to +0.9 eV for Co (at most 0.3%), and no other element was tested. A distance between such a line and another element's has that error too, and shifts between like compounds should be surer. On the molecules by which we chose the PAW files, r²SCAN's shifts differed on average from those of all-electron PySCF, whose whole core relaxes, by 0.04 eV for N (1%; 8 molecules; 0.02 eV in the final-state part alone), 0.15 eV for Al (6%; 6 molecules; 0.09 eV in the final-state part alone), 0.03 eV for F (3%; 8 molecules; 0.01 eV in the final-state part alone) and 0.03 eV for O (2%; 8 molecules; 0.05 eV in the final-state part alone). In tests on a few insulators and semiconductors, a line moved by 0.03 eV on average and 0.16 at most with the holes twice as far apart, at the same coverage (21 holes, in PBEsol); by 0.03 eV on average and 0.10 at most with a thicker slab (9 holes, in PBEsol); by 0.01 eV on average and 0.08 at most with a finer k-mesh (15 holes, in PBEsol); by 0.03 eV on average and 0.13 at most with a cutoff of 600 eV and exact projectors (9 holes, in r²SCAN). Between our thin slabs of one compound, the distance of the substrate's own lines from each other varies by up to about 0.4 eV (0.7 in SrTiO₃). No shift of a surface species from a free molecule was checked against measurements, and such a one also has the error of the face's vacuum level. The lines are for this coverage, and include the field of the species in the other cells. In three PBEsol tests outside metals, a quarter of the coverage moved a line by 0.14 to 0.37 eV, or 14 to 27% of the species' change to the vacuum level. A line also depends on its structure: bonds 0.02 Å shorter moved one molecule's Hf 4f by 0.22 eV.", "substrate": {"about": "Its own lines are of a hole on one atom near the clean slab's middle, which is only 3 Å under its outermost atoms, moved by their initial-state shifts to the mean of that element's atoms there.", "binding_energy_eV": {"Al 2p3/2": {"r²SCAN": 81.38, "HSE06": 81.37, "PBEsol": 81.02}, "O 1s": {"r²SCAN": 538.25, "HSE06": 538.25, "PBEsol": 538.22}}, "electronic_permittivity_in_the_slab's_middle_in_r²SCAN": 2.9, "change_of_the_vacuum_level_from_the_clean_face's_in_r²SCAN_eV": 0.05}, "lines": [{"line": "N 1s", "atom": "N1", "which_is": "N in NH, bonded to H, and to F and 2 Al of the surface", "atoms_like_it_with_itself": 1, "bond_lengths_ang": {"H": [1.02], "surface F": [1.42], "surface Al": [1.89, 1.98]}, "height_over_the_clean_face's_outermost_heavy_atom_ang": 0.2, "binding_energy_eV": {"r²SCAN": 406.85, "HSE06": 407.0, "PBEsol": 406.82}, "shifts": [{"from": "free NH3's N bonded to 3 H", "eV": {"r²SCAN": 1.33, "HSE06": 1.48, "PBEsol": 1.3}, "initial-state_part_in_r²SCAN_eV": 3.21, "final-state_part_in_r²SCAN_eV": -1.88}], "in_r²SCAN": {"bader_charge_without_and_with_the_hole_e": [-0.92, -0.78], "species'_gain_of_bader_electrons_with_the_hole": 0.59, "correction_for_the_hole's_images_already_included_eV": 2.11}}, {"line": "Al 2p3/2", "atom": "Al2", "which_is": "surface Al bonded to 2 F and 3 O, and to N of the species", "atoms_like_it_with_itself": 2, "bond_lengths_ang": {"F": [1.76, 1.77], "O": [1.91, 1.94, 1.95], "species N": [1.89]}, "height_over_the_clean_face's_outermost_heavy_atom_ang": -0.8, "binding_energy_eV": {"r²SCAN": 81.22, "HSE06": 81.22, "PBEsol": 80.87}, "shifts": [{"from": "the substrate's own line", "eV": {"r²SCAN": -0.15, "HSE06": -0.16, "PBEsol": -0.15}, "initial-state_part_in_r²SCAN_eV": -0.41, "final-state_part_in_r²SCAN_eV": 0.26}], "in_r²SCAN": {"bader_charge_without_and_with_the_hole_e": [2.51, 2.99], "range_of_the_like_atoms'_initial-state_shifts_from_this_one_eV": [0.0, 0.3], "correction_for_the_hole's_images_already_included_eV": 1.99}}, {"line": "F 1s", "atom": "F3", "which_is": "surface F bonded to N of the species", "atoms_like_it_with_itself": 1, "bond_lengths_ang": {"species N": [1.42]}, "height_over_the_clean_face's_outermost_heavy_atom_ang": 1.5, "binding_energy_eV": {"r²SCAN": 692.55, "HSE06": 692.61, "PBEsol": 692.56}, "in_r²SCAN": {"bader_charge_without_and_with_the_hole_e": [-0.34, 0.19], "correction_for_the_hole's_images_already_included_eV": 2.18}}], "agreement_of_the_functionals": {"shifts_whose_sign_they_agree_on": 2, "shifts_whose_sign_they_disagree_on": 0, "their_mean_span": "0.09 eV, or 13% of the shifts' mean size"}, "clean_face's_top_atoms'_binding_energies_in_r²SCAN_eV": ["F bonded to 2 Al, 0.0 Å deep: 693.02", "Al bonded to 3 F and 3 O, 0.8 Å deep: 81.78"], "structure": {"about": "In Å, with z along the outward normal. The atoms with lines are numbered, and the rest of the species and the slab's nearest atoms follow.", "cell_ang": [[12.576, 0.0, 0.0], [-6.288, 10.891, 0.0], [0.0, 0.0, 18.0]], "atoms": ["N1 0.00 0.00 0.00", "Al2 1.15 1.15 -0.96", "F3 0.46 -0.32 1.31", "H -0.94 0.34 0.18", "F 2.67 0.80 -0.15", "F 0.69 2.67 -0.19", "O 2.25 2.07 -2.23", "O -0.27 1.58 -2.20", "O 1.40 -0.33 -2.21", "Al 0.22 -1.49 -1.27", "F -2.94 -0.56 -0.15", "F -1.84 2.35 -0.15", "F 1.55 -2.11 -0.16", "Al 1.13 1.10 -3.57", "F -0.97 -2.42 -0.18", "Al 3.84 1.63 -1.31", "Al -0.66 3.20 -1.32", "O -1.36 -1.05 -2.22", "Al -2.47 -2.04 -1.00", "Al -1.56 0.58 -3.05", "F 3.70 3.06 -0.16", "O -3.08 1.21 -2.22", "Al 2.03 3.70 -3.05", "Al 2.92 -0.97 -3.04", "O 0.50 4.34 -2.25", "O 4.23 0.03 -2.23", "Al -3.36 2.66 -1.00"]}, "run_times": ["the ground state of a slab in VASP, in PBEsol and then r²SCAN and then HSE06, with its answer to a field (128 atoms): 958 s on 16 vCPUs (AMD EPYC).", "a core hole of a slab in VASP, in PBEsol and then r²SCAN and then HSE06, 3 runs (128 atoms): 825 to 1,292 s each on 16 vCPUs (AMD EPYC)."]}